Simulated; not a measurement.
{"formula": "V12Ge3P", "space_group": "Pmmm", "property": "Bader charges", "method": {"name": "r²SCAN, with Bader's analysis of the density", "program": "our DFT code", "known_error": "In our tests on over 100 crystals, our DFT code's and VASP's mean charges of an element differed by 0.01 e in the median, and by about 0.3 e at most, in perchlorates, where our DFT code's match a calculation with all the electrons."}, "notes": ["A Bader charge is not an oxidation state: in a salt it's usually smaller, and in an alloy it also counts how the atoms share the space.", "Our own script averages the atoms' charges, and gives any maximum of the density on a bond between two like atoms of a non-metal or metalloid to those atoms.", "Electrons between the atoms, as in an electride, count as an atom's unless the density has a maximum there."], "caution": "The crystal's structure or ground state is in some doubt; see the notes after the results.", "structure": {"cell": {"a": 4.697, "b": 4.697, "c": 9.427}, "sites": [["V", "2i", 0.2485, 0, 0], ["V", "2j", 0.2564, 0, 0.5], ["V", "2r", 0, 0.5, 0.1249], ["V", "2r", 0, 0.5, 0.3791], ["V", "4v", 0.5, 0.2555, 0.2564], ["Ge", "1f", 0.5, 0.5, 0], ["Ge", "2q", 0, 0, 0.2506], ["P", "1h", 0.5, 0.5, 0.5]], "relaxed_in": "r²SCAN", "starting_structure": "a calculated one, made by putting other elements into a structure from the Materials Project or the Crystallography Open Database and relaxing it with the learned potential PET-OMat"}, "values": {"mean_charges_e": {"V": 0.49, "Ge": -1.41, "P": -1.66}, "mean_basin_volumes_Å3": {"V": 11.4, "Ge": 18.0, "P": 17.5}}, "ground_state": {"method": "r²SCAN", "program": "our DFT code", "energy_above_hull_meV_per_atom": 8, "magnetic_order": "ferromagnetic", "kind_of_order_is_decided_in_this_method": false}, "notes_on_the_results": {"notes": ["The remaining notes are on the crystal's structure and ground state.", "The magnetic order is undecided, since the lowest states are too close to rank with confidence. DFT often gives a metal weak moments that the real one lacks, so this one's may not be real."]}, "run_times": {"this_property": ["Our DFT code, r²SCAN single point with Bader charges (16 atoms, 448 k-points, spin-polarised): 71 s on 16 vCPUs (AMD EPYC)."]}}